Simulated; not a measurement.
{"formula": "K2TeI6", "space_group": "P2_1/c", "property": "refractive index and optical absorption", "method": {"name": "r²SCAN+rVV10 by independent particles, moved to HSE06's gap, without excitons, local fields, phonons or spin–orbit coupling", "program": "dft", "known_error": "In our tests on 54 crystals with direct gaps over 1.2 eV, it missed the refractive index measured below the gap by 3% on average, while Abbe numbers were about a quarter too high, and absorption near the edge was often only half the measured."}, "notes": ["If p, d or f levels of Te and I form a band edge, spin–orbit coupling mixes them, which can brighten a weak or forbidden transition, though not one that parity forbids, and can shrink the spread between polarisations.", "The onsets share the error of HSE06's gap. In our tests on 150 semiconductors to which it gave 1 to 4 eV, HSE06 missed the measured gap by 0.3 eV on average, and was up to about 1 eV too narrow in ionic ones.", "The remaining notes are on the crystal's structure and ground state.", "The gap of a halide in r²SCAN+rVV10 is typically 25 to 35% too narrow, by our tests.", "With spin–orbit coupling a gap in r²SCAN+rVV10 is usually too narrow, so it needn't be nearer the real one than the gap without."], "caution": "Some of these results are doubtful; see the notes after them.", "structure": {"cell": {"a": 7.889, "b": 8.269, "c": 13.759, "beta": 124.45}, "sites": [["K", "4e", 0.2818, 0.0854, 0.7532], ["Te", "2a", 0, 0, 0], ["I", "4e", 0.1636, 0.0047, 0.2533], ["I", "4e", 0.2307, 0.6976, 0.0382], ["I", "4e", 0.3529, 0.1968, 0.0466]], "relaxed_in": "r²SCAN+rVV10", "starting_structure": "a calculated one from the Materials Project"}, "values": {"refractive_index_at_long_wavelengths": 2.52, "electronic_permittivity": 6.37, "refractive_index_at_589_nm": 3.07, "refractive_index_at_589_nm_by_polarisation": {"nearly perpendicular to the bc plane": 3.05, "along b": 3.05, "at 5° from c": 3.1}, "birefringence_at_long_wavelengths": 0.024, "birefringence_at_589_nm": 0.058, "abbe_number": null, "onset_of_direct_absorption_at_1_per_μm_eV": 2.44, "onset_above_band_gap_eV": 0.27, "onset_of_direct_absorption_at_10_per_μm_eV": 2.58, "direct_absorption_at_589_nm_per_μm": 0, "efficiency_of_an_ideal_solar_cell_0.5_μm_thick_by_direct_absorption_percent": 11.9}, "ground_state": {"method": "r²SCAN+rVV10", "program": "dft", "energy_above_hull_meV_per_atom": 0, "magnetic_order": "none"}, "notes_on_the_results": {"notes": ["Every transition is moved up by 0.38 eV, which makes the least direct gap 2.42 eV, as in HSE06. The band gap in HSE06 is 2.17 eV, and without phonons nothing is absorbed between the two.", "The transition across r²SCAN+rVV10's least direct gap, at Γ, is weak: its Kane energy 2|p|²/m is 0.14 eV, as a mean over polarisations. The first transition at that point whose mean Kane energy is 1 eV or more lies 0.22 eV higher.", "Some polarisation reaches 1 per μm at 2.43 eV, and at 2.53 eV all of them do, a spread of 0.10 eV. The first polarisation lies along b and the last at 56° from a, 90° apart.", "Up to 9 eV, the mean ε₂, smoothed by 0.1 eV, has peaks of 14 at 3.0 eV and 6.6 at 7.6 eV.", "The mean index rises by 1.2222 from 656 to 486 nm, for an Abbe number of 1.7, which doesn't count, since the crystal absorbs at or near those wavelengths.", "Sunlight (AM1.5G) offers 11.2 mA/cm² above the band gap of 2.17 eV, of which a film 500 nm thick on a mirror, with no reflection at its front, absorbs 7.0 by direct transitions. With only the radiative loss of a perfect absorber with that gap, a film's efficiency would be 11.9%.", "Spin–orbit coupling, which is left out, narrows the least direct gap by 0.46 eV, and may move the onsets by as much. The absorption at 589 nm could then be much stronger. A solar cell's efficiency could be far from this one.", "The remaining notes are on the crystal's structure and ground state.", "Only estimates put some other structures of this formula higher, so one may still be lower. They rest partly on a stored DFT result in the DFT code's r²SCAN, shifted by a fit to the scale of the DFT code's r²SCAN+rVV10, and partly on a structure that a learned potential relaxed, and DFT didn't.", "The ground state's band edges weren't searched for again with spin–orbit coupling, so its gap with that may be too wide."]}, "run_times": {"this_property": ["HSE06 single point with band energies (18 atoms, 18 k-points, bands at 7 k-points): 42 s on 32 vCPUs (AMD EPYC).", "r²SCAN+rVV10 single point with independent-particle optics (18 atoms, 24 k-points, 12-point k-mesh for the optics, 259 bands, k·p interpolation between the k-points): 2.9 min on 4 vCPUs (AMD EPYC).", "r²SCAN+rVV10 single point with independent-particle optics (18 atoms, 24 k-points, 1 k-point for the optics, 40 empty bands): 26 s on 16 vCPUs (AMD EPYC).", "Together these used 41 vCPU-minutes."]}}